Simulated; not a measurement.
{"formula": "BaBiBSe4", "space_group": "C2/m", "property": "barrier to an ion's migration", "of": {"ion": "Ba", "charge": 2, "mechanism": "vacancy", "path": "the easiest"}, "method": {"name": "HSE06 in a supercell, on paths from nudged elastic bands in the learned potential PET-MAD", "program": "The DFT code, with UPET 0.3.1 and ASE 3.30 for the paths", "known_error": "In our tests on 21 barriers of charged defects in insulators, nearly all of them vacancies, HSE06 missed the measured one by 0.16 eV on average and was too low in 17, where r²SCAN missed by 0.13 eV."}, "notes": ["The barrier is the least energy, above the lowest form of one isolated vacancy, at which the hops that were found join into an endless path. The energy to make the vacancy, its binding to other defects, and zero-point motion are left out.", "The potential's own figures and the size corrections come from structures that the learned potential PET-MAD relaxed and DFT didn't. The potential was trained on r²SCAN, and has no notion of charge.", "Each energy has its own size correction, for the strain between the defect and its periodic copies, which the potential finds in a cell of 280 atoms. By a sum over point charges, the charge's interaction with its copies makes the barrier too high by about 1.6 eV divided by the static permittivity, which wasn't calculated.", "HSE06 samples the supercell's whole zone with one special k-point.", "The search follows a limited number of forms and hops, and can miss a lower path.", "Fixed settings of the search for hops, unless a run says otherwise: BFGS relaxes the defect's forms to 0.015 eV/Å or for 150 steps, whichever comes first. Each hop is first relaxed halfway along, in up to 5 of the roomiest ways past the atoms in between. Only hops that may bear on a barrier, and a few more, get a band, by one of those ways. Another way gets one only if its middle lies below that band's top, so a lower way can be missed. A band starts with 5 to 9 images between its ends, and has springs of 1 eV/Å² and the improved tangent. FIRE moves it to 0.3 eV/Å or for 25 steps, and then, with its top image climbing and looser limits for the others, to 0.04 eV/Å or for 80 steps. A band that passes a resting place is split there. A top image that hasn't settled is then moved on its own, by BFGS. A hop is given up if its ends relax to other places, if over 0.12 eV/Å is left on its top image, or if an atom jumps over 2.2 Å between images. In a larger cell BFGS relaxes each form and saddle to 0.01 eV/Å or for 110 steps, with a saddle kept from moving along its unstable mode, or along its band if none is found. It counts as lost there if its fastest atom's distance to one of its 4 nearest neighbours changes by over 0.3 Å. Any band still running 120 minutes into the search is stopped, and so is any relaxation at 180 minutes.", "Fixed settings of the denser bands in PET-MAD: up to 12 hops that still have no saddle, and may decide the easiest path or the barrier that was asked for, get such bands from two starts, and keep the lower. Those have 7 to 35 images between their ends, whatever number the run has set, and springs of 5 eV/Å². FIRE moves them whole for up to 250 steps, and only then do their top images climb, by BFGS. They are given up 220 minutes into the search, and in this potential the search's other two limits on time are 180 minutes longer than usual.", "Fixed settings of DFT's correction of a hop: it takes up to 10 quasi-Newton steps, which start from the potential's force constants and move no atom over 0.2 Å. They end once the next is predicted to change the energy by under 0.02 eV, or 0.06 after the last that is allowed, and that change is added. A saddle whose first forces reach 0.15 eV/Å (rms) is also tested by a step off it, if any step is left. HSE06 takes its own such steps after the semilocal functional's, from that one's geometry and force constants wherever it has settled the cell.", "The values leave out spin–orbit coupling.", "The remaining notes are on the crystal's structure and ground state.", "Without spin–orbit coupling, the gap in r²SCAN+rVV10 of a compound of Pb, Bi or Po can be far wider than the real one, as it is in PbTe and Bi₂Te₃.", "With spin–orbit coupling a gap in r²SCAN+rVV10 is usually too narrow, so it needn't be nearer the real one than the gap without."], "caution": "Some of these results are doubtful; see the notes after them.", "values": {"barrier_eV": 0.82, "path_crosses_the_crystal": "along b", "hops_calculated_in_DFT": [{"between": "two Ba sites", "length_Å": 5.1, "saddle_above_the_lowest_form_eV": 0.82}], "neighbours_of_the_moving_ion": {"at_the_limiting_saddle": "6 Se at 3.08 to 3.52 Å and 2 B at 3.36 to 3.53 Å", "nearest_other_atom_there": "Bi at 4.02 Å", "nearest_Se_there_had_they_not_moved": "2.23 to 3.82 Å", "nearest_Se_when_it_is_on_its_lattice_site": "9 at 3.31 to 3.59 Å"}, "size_correction_in_the_barrier_eV": 0.06, "by_the_learned_potential_alone": {"barrier_eV": 0.91, "energies_along_the_limiting_hop_without_size_correction_eV": [0.0, 0.13, 0.36, 0.6, 0.78, 0.85, 0.78, 0.57, 0.3, 0.09, 0.0], "limiting_hop_bows_by_Å": 0.3}}, "structure": {"cell": {"a": 15.423, "b": 6.567, "c": 7.9, "beta": 101.59}, "sites": [["Ba", "4i", 0.1836, 0, 0.1859], ["Bi", "4i", 0.456, 0, 0.2437], ["B", "4i", 0.1038, 0, 0.6499], ["Se", "4i", 0.032, 0, 0.8217], ["Se", "4i", 0.3419, 0, 0.9434], ["Se", "8j", 0.1399, 0.2546, 0.5622]], "relaxed_in": "r²SCAN+rVV10", "starting_structure": "a calculated one, made by putting other elements into a structure from the Materials Project or the Crystallography Open Database and relaxing it with the learned potential PET-OMat"}, "ground_state": {"method": "r²SCAN+rVV10", "program": "dft", "energy_above_hull_meV_per_atom": 29, "magnetic_order": "none"}, "notes_on_the_results": {"notes": ["The supercell has 56 atoms and repeats every 10.3 Å, with the crystal's lattice held. The vacancy is made by removing Ba²⁺, against a uniform background charge, so no polaron goes with it. The lattice is r²SCAN+rVV10's, and HSE06's own could give another barrier. Nothing is added to HSE06 for the dispersion forces that the ground state's method has. The potential has no notion of charge, so its own energies may be those of another charge.", "In PET-MAD the perfect supercell is slightly unstable: relaxed from small random shifts, its atoms end up to 0.26 Å from their sites, and its energy falls by 2.8 meV per atom, or 0.16 eV in all. The hops are those of the distorted supercell, with one of each kind standing for the rest.", "For comparison, r²SCAN+rVV10 by the DFT code puts the limiting saddle 0.95 eV above the same form of the vacancy, with the same correction for the cell's size, where HSE06 has 0.82.", "On the vacancy as r²SCAN+rVV10 had relaxed it, HSE06 found forces of 0.13 eV/Å (rms), and took 2 steps, which moved atoms by up to 0.05 Å. On the saddle as r²SCAN+rVV10 had relaxed it, HSE06 found forces of 0.13 eV/Å (rms), and took 2 steps, which moved atoms by up to 0.07 Å.", "Of 4 candidate hops, the potential has a finished band for each. With no correction for the cell's size, it has the limiting hop's top at 0.85 eV. The lowest hops that this calculation left to the potential are one of 5.96 Å, with its top at 2.05 eV; one of 6.57 Å along b, at 2.33 eV; one of 5.83 Å along [101], at 2.94 eV.", "To the potential this lattice is squeezed, with a mean pressure of 0.9 GPa, which can shift its own values.", "In the supercell the potential has 0.85 eV for the saddle that limits its own easiest path, and on the same structures, with no atom moved, a second potential, PET-OMat, has 0.73 eV."]}, "run_times": {"this_property": ["HSE06 single point, 7 runs: from 13 s (14 atoms, 15 k-points) to 89 s (55 atoms, 1 k-point, charged cell) on 16 vCPUs (AMD EPYC), summing to 7.8 min.", "r²SCAN+rVV10 single point, 8 runs: from 11 s (14 atoms, 15 k-points) to 44 s (55 atoms, 1 k-point, charged cell) on 4 vCPUs (AMD EPYC), summing to 4.8 min.", "The learned potential PET-MAD, relaxations and nudged elastic bands for a vacancy's hops, then single points of the smaller cell in PET-OMat (55 atoms, at least 4 paths, minima and saddles relaxed again with 279 atoms): 2.4 min on 16 vCPUs (Intel Xeon).", "The learned potential PET-MAD, finite-difference Hessian to precondition DFT's steps, 2 runs (55 atoms): 37 to 40 s each on 4 vCPUs (AMD EPYC).", "Together these used 3.1 vCPU-hours."]}}